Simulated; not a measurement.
{"material": "amorphous Si₆₅Al₂₇La₈ oxynitride with 53% N", "family": "silicate glasses and oxynitrides", "design": {"base": "Si", "second": "Al", "second_percent": 27, "third": "La", "third_percent": 8, "fourth": null, "fourth_percent": 0, "nitrogen": 53}, "nominal_atomic_percent": {"Al": 11.05, "La": 3.28, "N": 31.3, "O": 27.76, "Si": 26.61}, "method": "The learned potential PET-MAD-S 1.6 cooled 6 melts of about 99 atoms (starting temperature 3800 to 4300 K) at 85 to 96 K/ps, with its pressure corrected to DFT's, to 45% of their starting temperature, and then to 300 K in a few ps. r²SCAN+rVV10 then relaxed each glass's atoms and volume at 0 K. Springs kept the hot anions from pairing. So fast a quench leaves more disorder than a real glass has, and the composition may really crystallise or unmix. VASP then calculated the cells in r²SCAN+rVV10 at one k-point, without spin. A cell counts as relaxed if no force is over 0.15 eV/Å. A learned potential proposes how the ions follow a strain or a field, and directions in which it slides are pinned. That can leave one cell's modulus a fifth too high. The moduli are Voigt's averages, an upper bound. Neighbours are counted within 1.32 times the cation's usual distance to its three nearest anions, and their means are over the cations. The mean bond length averages each kind of bond's median. The formation energy is from the elements' crystals and molecules, whose runs had their own cutoff and k-meshes, with no correction. ε∞ and the Born charges are plain r²SCAN's. The spectrum is VASP's r²SCAN+U, with a U of 3 eV on La's 4f shell, in Dudarev's form. It is of independent electrons on a 2×2×2 mesh, with the empty bands raised by HSE06's shift from r²SCAN+U's levels. Tauc's line is fitted where α is 30,000 to 200,000 per cm, and no gap is given where it ends well below the cells' lowest transitions. The index is at 633 nm, from ε∞ in a finite field, with that spectrum's dispersion.", "check_against_measurements": {"summary": "Against measurements on dense films and bulk glasses of oxides and oxynitrides, this method's mean error, and its root-mean-square error in a change, were: density 1% low and 5% (45 cases); Young's modulus 18% low and 21% (29 cases); index 1% high and 3% (34 cases); dielectric constant κ 3% low and 37% (76 cases); Tauc gap 13% low and 23% (31 cases, and 1 with no value). Over amorphous materials of all sorts, they were 1% high and 2% for 50 bond lengths, and 1% high and 13% for 53 coordination numbers. No formation energy or thermal conductivity was compared. Those cases had no U on La, so the Tauc gap and the index with it haven't been compared with measurements.", "properties": {"density": {"bar": "met", "least_change_taken_as_resolved": "12%"}, "Young's modulus": {"bar": "missed, with an error in a change of 21% (23% among films), against a bar of 11% and 64% for predicting no change", "least_change_taken_as_resolved": "26%"}, "refractive index": {"bar": "missed, with an error in a change of 4.1% among films, against a bar of 3.5% and 19% for predicting no change", "least_change_taken_as_resolved": "7%"}, "dielectric constant κ": {"bar": "missed, with an error in a change of 37% (45% among films), against a bar of 15% and 90% for predicting no change", "least_change_taken_as_resolved": "45%"}, "Tauc gap": {"bar": "missed, with an error in a change of 23%, against a bar of 9% and 39% for predicting no change", "least_change_taken_as_resolved": "26%"}, "mean bond length": {"bar": "missed, with an error in a change of 2.7% among films, against a bar of 2% and 22% for predicting no change", "least_change_taken_as_resolved": "4%"}, "mean coordination number": {"bar": "missed, with an error in a change of 13% (15% among films), against a bar of 10% and 69% for predicting no change", "least_change_taken_as_resolved": "17%"}}}, "density_g_per_cm3": {"mean": 3.288, "standard_error": 0.038, "cells": 6}, "youngs_modulus_gpa": {"mean": 165.445, "standard_error": 6.011, "cells": 6}, "refractive_index": {"mean": 1.874, "standard_error": 0.017, "cells": 4}, "static_dielectric_constant": {"mean": 9.071, "standard_error": 0.185, "cells": 4}, "tauc_gap_ev": {"mean": 4.868, "standard_error": 0.063, "cells": 4}, "mean_coordination": {"mean": 4.348, "standard_error": 0.024, "cells": 6}, "mean_bond_length_angstrom": {"mean": 1.867, "standard_error": 0.004, "cells": 6}, "formation_energy_ev_per_atom": {"mean": -2.028, "standard_error": 0.009, "cells": 6}, "reuss_lower_bound_on_youngs_modulus_gpa": 155.289, "neighbours": {"Al": {"N": {"number": 2.439, "median_distance_angstrom": 1.896}, "O": {"number": 1.758, "median_distance_angstrom": 1.806}}, "La": {"N": {"number": 3.053, "median_distance_angstrom": 2.688}, "O": {"number": 4.579, "median_distance_angstrom": 2.591}}, "N": {"Al": {"number": 0.861, "median_distance_angstrom": 1.896}, "La": {"number": 0.31, "median_distance_angstrom": 2.688}, "Si": {"number": 2.155, "median_distance_angstrom": 1.728}}, "O": {"Al": {"number": 0.703, "median_distance_angstrom": 1.806}, "La": {"number": 0.527, "median_distance_angstrom": 2.591}, "Si": {"number": 1.43, "median_distance_angstrom": 1.648}}, "Si": {"N": {"number": 2.535, "median_distance_angstrom": 1.728}, "O": {"number": 1.484, "median_distance_angstrom": 1.648}}}, "spectrum": {"note": "Near and below the gap it includes the defect states that so fast a quench leaves.", "photon_energy_ev": [3.9, 4.4, 4.9, 5.4, 5.9, 6.4, 6.9, 7.4, 7.9], "epsilon_2": [0.0, 0.006, 0.056, 0.179, 0.404, 0.796, 1.343, 1.92, 2.488]}, "notes_on_the_results": {"remarks": ["HSE06's highest filled and lowest empty levels at Γ, which may be a defect's, lie 4.12, 4.45, 4.59, 4.24 eV apart in the cells. It puts the six levels on each side of the gap 0.96 eV further apart, on average, than r²SCAN+U does.", "Tauc's line is fitted to the cells' mean r²SCAN+U spectrum of independent electrons, raised by that much, where α is 30,000 to 200,000 cm⁻¹. α first reaches 10,000 cm⁻¹ at 5.00 eV and 100,000 cm⁻¹ at 6.25 eV.", "The cells' own indices are 1.875, 1.849, 1.850, 1.922, and those cells' mean density is 3.301 g/cm³."]}, "run_times": ["melt and quench on the learned potential PET-MAD-S 1.6 (with VASP's single points, to correct its pressure), 6 runs (98 to 100 atoms): 7,357 to 8,434 s each on 4 vCPUs (AMD EPYC).", "r²SCAN+rVV10 relaxation in VASP, 6 runs (98 to 100 atoms): 207 to 536 s each on 16 vCPUs (AMD EPYC, Intel Xeon).", "r²SCAN response to a field in VASP, 4 runs (98 to 100 atoms): 1,042 to 1,936 s each on 16 vCPUs (AMD EPYC).", "r²SCAN+rVV10 force constants in VASP, 4 runs (98 to 100 atoms): 473 to 791 s each on 16 vCPUs (AMD EPYC, Intel Xeon).", "r²SCAN+rVV10 elastic constants in VASP, 6 runs (98 to 100 atoms): 585 to 1,247 s each on 16 vCPUs (AMD EPYC, Intel Xeon).", "HSE06 levels in VASP, 4 runs (98 to 100 atoms): 159 to 227 s each on 16 vCPUs (AMD EPYC).", "r²SCAN+U levels in VASP, 4 runs (98 to 100 atoms): 119 to 186 s each on 4 vCPUs (AMD EPYC, Intel Xeon).", "r²SCAN+U optical spectrum in VASP, 4 runs (98 to 100 atoms): 525 to 655 s each on 16 vCPUs (AMD EPYC, Intel Xeon)."]}